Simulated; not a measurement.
{"series": "on hydroxylated α-Al₂O₃(0001), with 15.3 bridging OH per nm²: a precursor of Si binds at O–H and loses OMe as MeOH", "what_changes": "the rest of the precursor", "about": "These values are gathered from the members' own records, and the series may have further members that aren't given here. A pair of members is compared in the methods that have both. The methods disagree on it if two put it in opposite orders, each by more than any stated margin, and it's otherwise too close to tell if one is within that margin. Signs are counted likewise. A percentage is null where the mean size is within the margin. Agreement between methods doesn't show that they're right.", "quantities": [{"quantity": "the barrier from the lowest earlier minimum on the surface to the saddle, in eV", "methods_and_checks": ["Plane-wave PAW DFT on slabs in VASP 6.6.1, with no zero-point terms. A learned potential proposed the structures, r²SCAN+rVV10 converged them, and any other method is a single point on those. This sort of step missed our check against measurements. Against 4 measured apparent activation energies, of silanes with silica's OH and of water with Al–CH₃, with zero-point terms added, r²SCAN+rVV10 was off by 0.27 eV on average (31% of their mean size), and too low in 2. On the same structures the error was 0.26 eV (30%) in HSE06-D3(BJ), 0.28 eV (33%) in rev-vdW-DF2, 0.48 eV (56%) in RPBE. Of 5 differences over 0.3 eV between those cases, r²SCAN+rVV10 had the right sign in 3, and was off by 0.45 eV (55%) on average. One reference was measured in supercritical CO₂, and one is our slope through two measured rates. No barrier of a metal precursor, or on a nitride, was checked. As a rough test of energies, one molecule's ligand exchanges in r²SCAN+rVV10 released this share of a whole cycle's measured heat, which includes the film's condensation: 72% for Al₂O₃. These checks, and any counts of repeated searches, are from calculations in our DFT code, another code. On our DFT code's structures for 81 cases, VASP's barriers and energies differed from that code's by a mean 0.016 eV in r²SCAN+rVV10 (1.4% of their mean size), by 0.009 eV or less in HSE06-D3(BJ) and RPBE (under 1%), and by 0.031 eV in rev-vdW-DF2 (3%). In the 38 quickest of 64 cases that were repeated whole, r²SCAN+rVV10's values differed by a median 0.013 eV (1%). But three of those searches ended with another path or site, and had values up to fourfold, or 1.5 eV, apart. RPBE has no dispersion term, so can put a state that dispersion binds, as it does a large adsorbed molecule, far too high. The methods' agreement is therefore also counted without it."], "members": [{"member": "Si(OMe)₄", "r²SCAN+rVV10": 0.74, "HSE06-D3(BJ)": 0.77, "rev-vdW-DF2": 0.59, "RPBE": 1.34}, {"member": "SiMe(OMe)₃", "note": "Its own record lists a doubt. Its saddle is very loose, or another motion's.", "r²SCAN+rVV10": 0.9, "HSE06-D3(BJ)": 0.94, "rev-vdW-DF2": 0.86, "RPBE": 1.59}, {"member": "SiMe₂(OMe)₂", "note": "Its own record lists a doubt.", "r²SCAN+rVV10": 1.34, "HSE06-D3(BJ)": 1.39, "rev-vdW-DF2": 1.24, "RPBE": 2.02}], "agreement": {"margin": 0.03, "all methods but RPBE": {"on_each_member's_sign": {"agree": 3, "disagree": 0}, "on_each_pair's_order": {"agree": 3, "disagree": 0}}, "all methods": {"on_each_member's_sign": {"agree": 3, "disagree": 0}, "on_each_pair's_order": {"agree": 3, "disagree": 0}}, "HSE06-D3(BJ) against r²SCAN+rVV10": {"on_each_member's_sign": {"agree": 3, "disagree": 0}, "on_each_pair's_order": {"agree": 3, "disagree": 0}, "mean_difference": 0.04, "mean_absolute_difference_as_percent_of_the_mean_size": 4.0, "mean_absolute_difference_in_changes_between_members_as_percent_of_their_mean_size": 3.3}, "rev-vdW-DF2 against r²SCAN+rVV10": {"on_each_member's_sign": {"agree": 3, "disagree": 0}, "on_each_pair's_order": {"agree": 3, "disagree": 0}, "mean_difference": -0.0967, "mean_absolute_difference_as_percent_of_the_mean_size": 9.7, "mean_absolute_difference_in_changes_between_members_as_percent_of_their_mean_size": 18.3}, "RPBE against r²SCAN+rVV10": {"on_each_member's_sign": {"agree": 3, "disagree": 0}, "on_each_pair's_order": {"agree": 3, "disagree": 0}, "mean_difference": 0.657, "mean_absolute_difference_as_percent_of_the_mean_size": 66.1, "mean_absolute_difference_in_changes_between_members_as_percent_of_their_mean_size": 15.0}}}, {"quantity": "the largest rise on the whole way from the reactants to the products, any desorption included, in eV", "methods_and_checks": ["Plane-wave PAW DFT on slabs in VASP 6.6.1, with no zero-point terms. A learned potential proposed the structures, r²SCAN+rVV10 converged them, and any other method is a single point on those. This sort of step missed our check against measurements. Against 4 measured apparent activation energies, of silanes with silica's OH and of water with Al–CH₃, with zero-point terms added, r²SCAN+rVV10 was off by 0.27 eV on average (31% of their mean size), and too low in 2. On the same structures the error was 0.26 eV (30%) in HSE06-D3(BJ), 0.28 eV (33%) in rev-vdW-DF2, 0.48 eV (56%) in RPBE. Of 5 differences over 0.3 eV between those cases, r²SCAN+rVV10 had the right sign in 3, and was off by 0.45 eV (55%) on average. One reference was measured in supercritical CO₂, and one is our slope through two measured rates. No barrier of a metal precursor, or on a nitride, was checked. As a rough test of energies, one molecule's ligand exchanges in r²SCAN+rVV10 released this share of a whole cycle's measured heat, which includes the film's condensation: 72% for Al₂O₃. These checks, and any counts of repeated searches, are from calculations in our DFT code, another code. On our DFT code's structures for 81 cases, VASP's barriers and energies differed from that code's by a mean 0.016 eV in r²SCAN+rVV10 (1.4% of their mean size), by 0.009 eV or less in HSE06-D3(BJ) and RPBE (under 1%), and by 0.031 eV in rev-vdW-DF2 (3%). In the 38 quickest of 64 cases that were repeated whole, r²SCAN+rVV10's values differed by a median 0.013 eV (1%). But three of those searches ended with another path or site, and had values up to fourfold, or 1.5 eV, apart. RPBE has no dispersion term, so can put a state that dispersion binds, as it does a large adsorbed molecule, far too high. The methods' agreement is therefore also counted without it."], "members": [{"member": "Si(OMe)₄", "r²SCAN+rVV10": 0.75, "HSE06-D3(BJ)": 0.77, "rev-vdW-DF2": 0.71, "RPBE": 1.76}, {"member": "SiMe(OMe)₃", "note": "Its own record lists a doubt. Its saddle is very loose, or another motion's.", "r²SCAN+rVV10": 0.9, "HSE06-D3(BJ)": 0.94, "rev-vdW-DF2": 0.86, "RPBE": 1.74}, {"member": "SiMe₂(OMe)₂", "note": "Its own record lists a doubt.", "r²SCAN+rVV10": 1.34, "HSE06-D3(BJ)": 1.39, "rev-vdW-DF2": 1.24, "RPBE": 2.25}], "agreement": {"margin": 0.03, "all methods but RPBE": {"on_each_member's_sign": {"agree": 3, "disagree": 0}, "on_each_pair's_order": {"agree": 3, "disagree": 0}}, "all methods": {"on_each_member's_sign": {"agree": 3, "disagree": 0}, "on_each_pair's_order": {"agree": 2, "disagree": 0, "too_close_to_tell": 1}}, "HSE06-D3(BJ) against r²SCAN+rVV10": {"on_each_member's_sign": {"agree": 3, "disagree": 0}, "on_each_pair's_order": {"agree": 3, "disagree": 0}, "mean_difference": 0.0367, "mean_absolute_difference_as_percent_of_the_mean_size": 3.7, "mean_absolute_difference_in_changes_between_members_as_percent_of_their_mean_size": 5.1}, "rev-vdW-DF2 against r²SCAN+rVV10": {"on_each_member's_sign": {"agree": 3, "disagree": 0}, "on_each_pair's_order": {"agree": 3, "disagree": 0}, "mean_difference": -0.06, "mean_absolute_difference_as_percent_of_the_mean_size": 6.0, "mean_absolute_difference_in_changes_between_members_as_percent_of_their_mean_size": 10.2}, "RPBE against r²SCAN+rVV10": {"on_each_member's_sign": {"agree": 3, "disagree": 0}, "on_each_pair's_order": {"agree": 2, "disagree": 0, "too_close_to_tell": 1}, "mean_difference": 0.92, "mean_absolute_difference_as_percent_of_the_mean_size": 92.3, "mean_absolute_difference_in_changes_between_members_as_percent_of_their_mean_size": 28.8}}}, {"quantity": "the saddle's energy from the gas, in eV"}, {"quantity": "the adsorption energy, in eV", "methods_and_checks": ["Plane-wave PAW DFT on slabs in VASP 6.6.1, with no zero-point terms. A learned potential proposed the structures, r²SCAN+rVV10 converged them, and any other method is a single point on those. This sort of step missed our check against measurements. Against 4 measured apparent activation energies, of silanes with silica's OH and of water with Al–CH₃, with zero-point terms added, r²SCAN+rVV10 was off by 0.27 eV on average (31% of their mean size), and too low in 2. On the same structures the error was 0.26 eV (30%) in HSE06-D3(BJ), 0.28 eV (33%) in rev-vdW-DF2, 0.48 eV (56%) in RPBE. Of 5 differences over 0.3 eV between those cases, r²SCAN+rVV10 had the right sign in 3, and was off by 0.45 eV (55%) on average. One reference was measured in supercritical CO₂, and one is our slope through two measured rates. No barrier of a metal precursor, or on a nitride, was checked. As a rough test of energies, one molecule's ligand exchanges in r²SCAN+rVV10 released this share of a whole cycle's measured heat, which includes the film's condensation: 72% for Al₂O₃. These checks, and any counts of repeated searches, are from calculations in our DFT code, another code. On our DFT code's structures for 81 cases, VASP's barriers and energies differed from that code's by a mean 0.016 eV in r²SCAN+rVV10 (1.4% of their mean size), by 0.009 eV or less in HSE06-D3(BJ) and RPBE (under 1%), and by 0.031 eV in rev-vdW-DF2 (3%). In the 38 quickest of 64 cases that were repeated whole, r²SCAN+rVV10's values differed by a median 0.013 eV (1%). But three of those searches ended with another path or site, and had values up to fourfold, or 1.5 eV, apart. RPBE has no dispersion term, so can put a state that dispersion binds, as it does a large adsorbed molecule, far too high. The methods' agreement is therefore also counted without it."], "members": [{"member": "Si(OMe)₄", "r²SCAN+rVV10": -0.87, "HSE06-D3(BJ)": -0.89, "rev-vdW-DF2": -0.76, "RPBE": 0.43}, {"member": "SiMe(OMe)₃", "note": "Its own record lists a doubt.", "r²SCAN+rVV10": -0.87, "HSE06-D3(BJ)": -0.94, "rev-vdW-DF2": -0.82, "RPBE": 0.15}, {"member": "SiMe₂(OMe)₂", "note": "Its own record lists a doubt.", "r²SCAN+rVV10": -0.82, "HSE06-D3(BJ)": -0.9, "rev-vdW-DF2": -0.76, "RPBE": 0.22}], "agreement": {"margin": 0.03, "all methods but RPBE": {"on_each_member's_sign": {"agree": 3, "disagree": 0}, "on_each_pair's_order": {"agree": 1, "disagree": 0, "too_close_to_tell": 2}}, "all methods": {"on_each_member's_sign": {"agree": 0, "disagree": 3}, "on_each_pair's_order": {"agree": 1, "disagree": 1, "too_close_to_tell": 1}}, "HSE06-D3(BJ) against r²SCAN+rVV10": {"on_each_member's_sign": {"agree": 3, "disagree": 0}, "on_each_pair's_order": {"agree": 1, "disagree": 0, "too_close_to_tell": 2}, "mean_difference": -0.0567, "mean_absolute_difference_as_percent_of_the_mean_size": 6.6, "mean_absolute_difference_in_changes_between_members_as_percent_of_their_mean_size": 120.0}, "rev-vdW-DF2 against r²SCAN+rVV10": {"on_each_member's_sign": {"agree": 3, "disagree": 0}, "on_each_pair's_order": {"agree": 1, "disagree": 0, "too_close_to_tell": 2}, "mean_difference": 0.0733, "mean_absolute_difference_as_percent_of_the_mean_size": 8.6, "mean_absolute_difference_in_changes_between_members_as_percent_of_their_mean_size": 120.0}, "RPBE against r²SCAN+rVV10": {"on_each_member's_sign": {"agree": 0, "disagree": 3}, "on_each_pair's_order": {"agree": 1, "disagree": 1, "too_close_to_tell": 1}, "mean_difference": 1.12, "mean_absolute_difference_as_percent_of_the_mean_size": 131.2, "mean_absolute_difference_in_changes_between_members_as_percent_of_their_mean_size": 560.0}}}, {"quantity": "the reaction energy, in eV"}]}